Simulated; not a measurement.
{"step": "SiH2I* → SiH2* + I*", "face": "MnP-type RhSi(011)", "about": "Part of a network of reactions for the thermal atomic layer deposition of RhSi on itself. The slab was cut from the crystal at rev-vdW-DF2's lattice (a = 5.570, b = 3.107, c = 6.393 Å), and is 7.0 Å thick, with its lowest 50% of atoms held and Si outermost. In rev-vdW-DF2 it had the lowest surface energy of 38 endings of 9 low-index faces that aren't polar, each in its smallest cell, at chemical potentials midway between those of the film's equilibria with its two neighbouring solids. In rev-vdW-DF2's tests of this slab with Cl, CO and an adatom, a finer k-mesh than the energies' moved an energy of adsorption by up to 0.02 eV (1.2%), and more held layers by 0.05 eV (3.8%), where the percentages are of those energies' mean size. The film is taken to be this form of the crystal, though it may grow in another, or be amorphous.", "method": "Plane-wave PAW DFT in our DFT code. rev-vdW-DF2 made the structures and vibrations, from starts that learned potentials proposed, and r²SCAN+rVV10, optB88-vdW and RPBE are single points on those structures. optB88-vdW is close kin to rev-vdW-DF2, so their agreement shows little, and RPBE has no dispersion, so it binds large fragments too weakly. A star marks what is adsorbed. Each fragment is alone in its cell on a clean face, where a film that grows is crowded and rough. Energies are electronic, with no zero-point energy unless they say so. The slab is Rh48Si48, with its lowest 48 atoms held, in a cell of 1.58 nm² by 22.5 Å, with a dipole correction. Its k-mesh is 2×2 shifted for structures and 2×2 shifted for energies, which are extrapolated from a Gaussian smearing of 0.2 eV. Each energy had a search for lower electronic states. rev-vdW-DF2's also tested for a magnet, and the other methods have spin only where it found one. Wavenumbers are with the slab held still, so by the reduced mass the stretch of a bond to one of its atoms is too low, by up to about half where that atom is much the lighter. Reactants and products are each at their lowest found, and apart, from runs that aren't among those timed here. Atoms count as bonded within 1.22 times the sum of their covalent radii plus 0.1 Å, and hollows of different stacking aren't told apart.", "search": "The learned potential PET-MAD began 18 scans and 40 guesses with the bonds half made, and refined the lowest, which it also tried at 24 other places. Another learned potential climbed from 32 copies of the lowest tops. DFT tried 2 of the lowest paths, and a lower one may exist. Moves between sites and conformers are taken to be faster than the step. One calculator jumped between all these structures, which is the likely cause of any warning on its trajectory's energy.", "known_errors": ["Against 15 barriers of small molecules on Ru, Rh, Ir and NiAl, derived from measurements (three are those of functionals that match molecular beams, one of them RPBE), the mean absolute error was 0.41 eV (46% of the mean size) in rev-vdW-DF2, 0.50 (55%) in r²SCAN+rVV10, 0.35 (39%) in optB88-vdW and 0.16 (18%) in RPBE. On average rev-vdW-DF2 put the 7 from the gas 0.56 eV (77%) too low, the 5 splittings on the surface 0.29 eV (31%) too low and the 3 recombinations 0.28 eV (22%) too high. In rev-vdW-DF2, 29 differences between them of over 0.2 eV (0.87 on average) were 58% off, and 86% had the right sign. So rev-vdW-DF2 missed our pass mark (0.2 eV and 25%, with differences under 50% off and 85% right in sign). RPBE met it. Trends between faces are barely tested. No measured case had a halogen, a precursor or a large ligand, or was on Mo or a silicide.", "A random 162 steps were searched again on PET-MAD alone, about three times as hard and from another seed. In rev-vdW-DF2 its top was over 0.1 eV lower (about 14% of a typical barrier) in 24, and that much higher in 11. Only 10 of the lower ones were converged saddles that lead to the products, and those were at most 0.5 eV lower.", "As a test of the program alone, VASP made r²SCAN+rVV10 single points on the same structures for 1099 steps of smaller fragments without spin. Its barriers differed from our DFT code's by a mean 0.004 eV (0.6% of their mean size), and by at most 0.03."], "outcome": "The top is a saddle that was converged on DFT's forces, with a negative curvature along its mode. DFT relaxations from its two sides gave the structures before and after it. Those could stop at 0.05 eV/Å, so either may be a shelf and no true minimum.", "top_above_the_reactants_eV": {"rev-vdW-DF2": 0.1, "r²SCAN+rVV10": 0.11, "optB88-vdW": 0.06, "RPBE": 0.1, "range": "0.05 eV, of values near zero (0.05 eV without RPBE)"}, "reaction_energy_eV": {"rev-vdW-DF2": -0.07, "r²SCAN+rVV10": -0.01, "optB88-vdW": -0.09, "RPBE": 0.12, "range": "0.21 eV, of values near zero (0.08 eV without RPBE)", "signs": "differ, but only by RPBE's"}, "rates": {"about": "By transition-state theory, at kT/h over the highest in free energy of the top and the two sides, with no tunnelling, diffusion or count of equivalent paths. Where two fragments meet, a constant is per site, and is to be multiplied by both coverages. The adsorbate's atoms vibrate harmonically on a rigid slab, with imaginary modes and those under 50 cm⁻¹ raised to that, which understates the entropy of what is loosely bound.", "°C": [200, 300, 400], "forward": {"rev-vdW-DF2_zero_point_change_to_the_top_eV": -0.01, "rev-vdW-DF2_prefactor_over_the_top_at_300_°C_per_s": "4.0e+12", "log10_rate_constant_per_s": {"rev-vdW-DF2": [11.6, 11.8, 12.0], "r²SCAN+rVV10": [11.4, 11.7, 11.8], "optB88-vdW": [12.0, 12.1, 12.2], "RPBE": [11.6, 11.8, 11.9], "range": [0.6, 0.4, 0.4], "range_without_RPBE": [0.6, 0.4, 0.4]}}, "backward": {"rev-vdW-DF2_zero_point_change_to_the_top_eV": -0.01, "rev-vdW-DF2_prefactor_over_the_top_at_300_°C_per_s": "1.4e+12", "log10_rate_constant_per_s": {"rev-vdW-DF2": [10.4, 10.7, 10.9], "r²SCAN+rVV10": [10.8, 11.1, 11.2], "optB88-vdW": [10.6, 10.9, 11.1], "RPBE": [12.4, 12.4, 12.3], "range": [2.0, 1.7, 1.4], "range_without_RPBE": [0.4, 0.4, 0.3]}}}, "in_rev-vdW-DF2": {"apart": {"SiH2I*": "Si to 2 Rh; H to 1 Rh; I to 1 Si", "I*": "I to 2 Rh and 1 Si", "SiH2*": "Si to 2 Rh"}, "along_the_path": {"before": {"eV_against_the_top_on_the_structures_mesh": -0.1, "parting_Si1–I4_Å": 2.64, "bonded": "Si to 2 Rh; H to 1 Rh; I to 1 Si"}, "top": {"eV_against_the_top_on_the_structures_mesh": 0.0, "parting_Si1–I4_Å": 2.97, "bonded": "Si to 2 Rh; I to 1 Si"}, "after": {"eV_against_the_top_on_the_structures_mesh": -0.11, "parting_Si1–I4_Å": 3.87, "bonded": "Si to 2 Rh; I to 1 Si"}}, "at_the_top": {"bonds_to_the_slab_Å": {"Si1–Rh(s)": [2.34, 2.47], "I4–Si(s)": [2.61]}, "own_bonds_Å": {"Si1–H2": 1.5, "Si1–H3": 1.5, "Si1–I4": 2.97}, "bader_charge_e": 0.11, "bader_charges_e": {"Si1": 1.76, "H2": -0.61, "H3": -0.64, "I4": -0.39}, "work_function_eV": {"clean": 4.84, "with_it": 4.8}, "d_band_centre_of_the_bonded_atoms_when_clean_eV": -2.06, "largest_move_of_a_slab_atom_Å": 0.19, "wavenumbers_cm-1": "30i 32 93 127 160 284 418 538 592 877 2066 2129", "structure_Å": "Si1 0.00 0.00 1.37; H2 -1.28 -0.44 2.02; H3 0.66 0.98 2.28; I4 0.83 -2.49 2.76; Rh(s) 1.02 -0.52 -0.68; Rh(s) -1.57 0.51 -0.48; Si(s) 0.82 -2.83 0.18"}}, "run_times": ["a search for a fragment's poses with the learned potential PET-MAD (100 atoms): 151 s on 16 vCPUs (Intel Xeon).", "a search for a step's saddles with the learned potential PET-MAD (100 atoms): 1,025 s on 16 vCPUs (Intel Xeon).", "rev-vdW-DF2 search for a saddle and its ends in our DFT code, with the learned potential PET-MAD choosing the steps (100 atoms): 1,812 s on 16 vCPUs (Intel Xeon).", "rev-vdW-DF2 relaxation of a slab in our DFT code (96 atoms): 34 s on 16 vCPUs (AMD EPYC).", "rev-vdW-DF2 single point on a slab in our DFT code, with a search for lower electronic states, 3 runs (96 to 100 atoms): 20 to 262 s each on 16 vCPUs (AMD EPYC).", "r²SCAN+rVV10 single point on a slab in our DFT code, with a search for lower electronic states, 2 runs (96 to 100 atoms): 98 to 399 s each on 16 vCPUs (AMD EPYC, Intel Xeon).", "optB88-vdW single point on a slab in our DFT code, with a search for lower electronic states, 2 runs (96 to 100 atoms): 34 to 118 s each on 16 vCPUs (AMD EPYC, Intel Xeon).", "RPBE single point on a slab in our DFT code, with a search for lower electronic states, 2 runs (96 to 100 atoms): 19 to 84 s each on 16 vCPUs (AMD EPYC, Intel Xeon).", "searches for saddles and their ends with a learned potential, and not DFT (100 atoms): 14 s on one shared H100.", "rev-vdW-DF2 force constants of an adsorbate by finite differences in our DFT code (100 atoms): 1,466 s on 16 vCPUs (Intel Xeon)."]}